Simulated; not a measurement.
{"formula": "CrCo5Ir6", "space_group": "Immm", "property": "plasma frequency and Fermi velocity", "method": {"name": "r²SCAN", "program": "The DFT code and BoltzTraP2 26.3.1", "known_error": "In our tests on 28 metals, its plasma frequencies missed the measured ones by 13% in the median and were mostly too high, most of all in the magnets Fe and FeSn, at 1.7 and 2.6 times the measured."}, "notes": ["The sums over the Fermi surface are at 300 K, without spin–orbit coupling. The plasma frequency is Drude's, unscreened. All electrons are taken to have one mean free path λ, which isn't calculated. Correlations that make electrons heavier are left out.", "These are the figures of the magnetic order that is given, and can change much with that order.", "The remaining notes are on the crystal's structure and ground state.", "r²SCAN puts the magnetic metals Cr, Fe and Co too low in energy beside many of their compounds, so one that has been made can seem unstable, most of all where that element is among its competing phases.", "r²SCAN can give a metal moments that are too large, or that the real one lacks, and can choose the wrong order."], "caution": "Some of these results are doubtful; see the notes after them.", "values": {"plasma_frequency_eV": 5.3, "rms_fermi_velocity_1e5_m_per_s": 3.64, "resistivity_times_mean_free_path_1e-16_ohm_m2": 7.23, "lowest_plasma_frequency_eV": 4.8, "highest_plasma_frequency_eV": 5.77, "resistivity_times_mean_free_path_along_best_axis_1e-16_ohm_m2": 6.06, "resistivity_times_mean_free_path_along_worst_axis_1e-16_ohm_m2": 8.6, "spin_polarisation_of_current_percent": -12}, "structure": {"cell": {"a": 3.8, "b": 7.192, "c": 11.326}, "sites": [["Cr", "2a", 0, 0, 0], ["Co", "2d", 0.5, 0, 0.5], ["Co", "4i", 0, 0, 0.3327], ["Co", "4j", 0.5, 0, 0.1679], ["Ir", "4h", 0, 0.2483, 0.5], ["Ir", "8l", 0, 0.2499, 0.1671]], "relaxed_in": "r²SCAN", "starting_structure": "a calculated one from the Alexandria database"}, "ground_state": {"method": "r²SCAN", "program": "dft", "energy_above_hull_meV_per_atom": 103, "magnetic_order": "ferrimagnetic"}, "notes_on_the_results": {"notes": ["The plasma frequency is 5.77 eV along a, 5.30 along c and 4.80 along b, with a root mean square of 5.30.", "The resistivity times λ is 6.06 × 10⁻¹⁶ Ω m² along a, 7.49 along c and 8.60 along b, with a harmonic mean of 7.23.", "The mean plasma frequency is 3.53 eV for the majority spin and 3.96 eV for the minority spin, which add in squares. In these sums the two spins have 0.38 and 0.67 states per eV and atom, with root-mean-square velocities of 4.01 and 3.40 × 10⁵ m/s. With one relaxation time, the current's spin polarisation is 12%, in favour of the minority spin.", "A check of the slopes at some points suggests that the interpolation makes the plasma frequency about 5% too low."]}, "run_times": {"this_property": ["r²SCAN single point with band energies, 63 runs (12 atoms, 540 k-points, spin-polarised): from 33 s (bands at 280 k-points) to 2.1 min (bands at 345 k-points) on 16 vCPUs, summing to 77 min.", "BoltzTraP2, band interpolation and Boltzmann transport, 4 runs (12 atoms): from 7 s (25 bands, 98 irreducible k-points) to 24 s (26 bands, 1,513 irreducible k-points) on 4 vCPUs (AMD EPYC), summing to 52 s.", "BoltzTraP2, band interpolation and Boltzmann transport, 2 runs (12 atoms, 26 bands): 84 s (4,246 irreducible k-points) and 9.2 min (12,423 irreducible k-points) on 32 vCPUs (AMD EPYC).", "Together these used 26 vCPU-hours."]}}